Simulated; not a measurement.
{"formula": "Cs3Ba2UTe6", "space_group": "C2/m", "property": "relaxed structure and formation energy", "method": {"name": "r²SCAN+rVV10", "program": "dft", "known_error": "On compounds of Pa to Cm in our tests, with or without rVV10, it missed over 50 measured formation enthalpies by 0.07 to 0.08 eV per atom and 147 volumes by 2.2% on average. Its competing phases and elements may have used any of our builds. Put on one zero, their energies agreed within 0.13 meV per atom in nine of ten, but about one magnetic run in fifty ended in another state."}, "notes": ["A learned potential took the relaxation's first steps, and DFT finished it. No distortion of lower symmetry was looked for, except any that an order of spins or orbitals brings, so the crystal may be unstable against one.", "The values with spin–orbit coupling rest on a further run, with no atom moved and the spins started along c. All the others leave it out. With Pa to Cm we haven't tested the coupling's effect on the formation energy against measurement, and it can differ much between functionals and between programs.", "The hull is built from a list of measured and predicted phases of these elements, in the same method. Most of those were relaxed by a learned potential and then loosely by DFT, which in a few left the potential's cell as it was.", "In our tests the cohesive energies of Th to Cm missed by up to 1 eV per atom.", "A label such as Cs1 counts that element's sites, in the structure's order.", "The formation energy is relative to bcc Cs, bcc Ba, α-U and trigonal Te.", "Our list of phases has no other structure of this formula, so none was compared.", "A partly filled 5f shell has several states in r²SCAN, and a calculation can end in one that is up to 0.1 eV per atom above the lowest, with another gap and another ranking of the magnetic orders.", "The moments on uranium are the spins alone, without the orbital moment, which opposes the spin and is usually as large or larger. The real moments on uranium, and their order, may be quite different, or they may vanish.", "Uranium has no stable isotope, so this crystal is radioactive.", "Its gap is called direct or indirect in the zone of the magnetic cell, which is twice as large as the crystal's primitive cell and folds its bands.", "With moments on an open 5f shell, the gap in r²SCAN+rVV10 was typically one to two thirds of HSE06's in our tests, both without spin–orbit coupling, which may narrow them.", "r²SCAN+rVV10 can choose the wrong magnetic order, or give one to a crystal that really has none."], "values": {"formation_energy_eV_per_atom": -1.498, "energy_above_hull_meV_per_atom": 11, "cohesive_energy_eV_per_atom": 3.82, "band_gap_eV": 0.95, "gap_is_direct": false, "least_direct_gap_eV": 1.01, "density_g_per_cm3": 5.17, "volume_Å3_per_atom": 44.93, "magnetic_order": "antiferromagnetic", "kind_of_order_is_decided_in_this_method": true, "net_moment_μB_per_formula_unit": 0.0, "formation_energy_with_spin_orbit_eV_per_atom": -1.507, "band_gap_with_spin_orbit_eV": 0.92, "dimensions_of_bonding": 3, "is_polar": false, "nearest_neighbours_Å": {"U–Te": 3.03, "Ba–Te": 3.47, "Cs–Te": 3.75}, "neighbours": {"Cs1": "6 Te (4 at 3.75 and 2 at 4.10 Å) [CsTe₆ octahedron, angles 70 to 110°]", "Cs2": "6 Te (2 at 3.76, 2 at 3.82 and 2 at 3.99 Å) [CsTe₆ octahedron, angles 69 to 105°]", "Ba": "6 Te (4 at 3.47 and 2 at 3.49 Å) [BaTe₆ octahedron, angles 76 to 98°]", "U": "6 Te (4 at 3.03 and 2 at 3.04 Å) [UTe₆ octahedron]", "Te1": "1 U at 3.04 Å, 2 Ba at 3.49 Å and 3 Cs (2 at 3.82 and 1 at 4.10 Å)", "Te2": "1 U at 3.03 Å, 2 Ba at 3.47 Å and 3 Cs (1 at 3.75, 1 at 3.76 and 1 at 3.99 Å)"}, "lowest_mixture_of_other_formulas": [{"formula": "Cs2UTe3", "space_group": "P2_1/c", "share_of_atoms": 0.5, "formation_energy_eV_per_atom": -1.241, "structure_is_by_analogy": true}, {"formula": "BaTe", "space_group": "Fm-3m", "share_of_atoms": 0.333, "formation_energy_eV_per_atom": -2.114, "structure_is_from": "the Materials Project"}, {"formula": "Cs2Te2", "space_group": "Pbam", "share_of_atoms": 0.167, "formation_energy_eV_per_atom": -1.103, "structure_is_from": "the Materials Project"}], "energy_above_that_mixture_meV_per_atom": 11}, "structure": {"cell": {"a": 8.462, "b": 14.577, "c": 9.179, "beta": 107.77}, "sites": [["Cs", "2a", 0, 0, 0], ["Cs", "4g", 0, 0.3212, 0], ["Ba", "4h", 0, 0.165, 0.5], ["U", "2d", 0, 0.5, 0.5], ["Te", "4i", 0.278, 0, 0.7046], ["Te", "8j", 0.2126, 0.353, 0.6986]], "relaxed_in": "r²SCAN+rVV10", "before_relaxation": {"source": "a calculated one from the Alexandria database", "space_group": "C2/m", "cell": {"a": 8.564, "b": 14.792, "c": 9.302, "beta": 107.96}, "sites": [["Cs", "2a", 0, 0, 0], ["Cs", "4g", 0, 0.3256, 0], ["Ba", "4h", 0, 0.1658, 0.5], ["U", "2d", 0, 0.5, 0.5], ["Te", "4i", 0.2778, 0, 0.6992], ["Te", "8j", 0.2113, 0.3542, 0.697]]}}, "notes_on_the_results": {"notes": ["Through its 6 Te, Ba shares edges with 3 Ba and 3 U. Through its 6 Te, U shares edges with 6 Ba. That count leaves out Cs.", "The relaxed crystal is itself among the listed phases, one from Alexandria."]}, "run_times": {"relaxation_and_ground_state": ["The learned potential PET-OMat, first guess at the structure, which DFT may not use (12 atoms): 10 s on 4 vCPUs (AMD EPYC).", "r²SCAN+rVV10 single point, 7 runs (spin-polarised): from 11 s (12 atoms, 3×3×3 k-mesh, light settings) to 33 s (24 atoms, 12 k-points, light settings) on 16 vCPUs, summing to 2.2 min.", "r²SCAN+rVV10 single point, 6 runs (12 atoms, light settings): from 17 s (3×3×3 k-mesh) to 62 s (24 k-points, spin-polarised) on 4 vCPUs (Intel Xeon), summing to 4.2 min.", "r²SCAN+rVV10 relaxation, 4 runs (spin-polarised): from 2.2 min (12 atoms, 84 k-points, 2 steps) to 5.2 min (24 atoms, 48 k-points, 2 steps) on 16 vCPUs (Intel Xeon), summing to 14 min.", "r²SCAN+rVV10 single point with band energies, 3 runs (24 atoms, spin-polarised): from 30 s (12 k-points, bands at 11 k-points) to 3.4 min (48 k-points, bands at 51 k-points) on 16 vCPUs, summing to 5.5 min.", "r²SCAN+rVV10+SOC single point with band energies (24 atoms, 12 k-points, bands at 11 k-points): 2.9 min on 16 vCPUs (Intel Xeon).", "Together these used 7.0 vCPU-hours."]}}